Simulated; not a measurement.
{"material": "amorphous Si₂₃Sb₅S₆₂Te₁₀", "family": "infrared chalcogenide glasses", "design": {"base": "S", "second": "Te", "second_percent": 10, "third": "Si", "third_percent": 23, "fourth": "Sb", "fourth_percent": 5}, "nominal_atomic_percent": {"S": 62.0, "Sb": 5.0, "Si": 23.0, "Te": 10.0}, "method": "One cell of this glass, which learned potentials quenched from the melt and DFT then relaxed. One cell's values scatter about the glass's. The melts were cooled under a load, which was chosen to bring six trial glasses near their measured densities. So fast a quench leaves more disorder than a real glass has, and the composition may really crystallise or unmix. VASP then calculated the cells in r²SCAN+rVV10 at one k-point, without spin. A cell counts as relaxed if no force is over 0.15 eV/Å. A learned potential proposes how the ions follow a strain or a field, and directions in which it slides are pinned. That can leave one cell's modulus a fifth too high. The moduli are Voigt's averages, an upper bound. Neighbours are counted within 0.4 Å of the sum of their covalent radii but not across four-membered rings, and their means are over the atoms. The mean bond length averages each kind of bond's median. The formation energy is from the elements' crystals and molecules, whose runs had their own cutoff and k-meshes, with no correction. The electrons' responses are plain r²SCAN's. The spectrum is of independent electrons on a finer mesh, with the empty bands raised by HSE06's shift. Tauc's line is fitted where α is 100,000 to 400,000 per cm. The index is at 1550 nm, from that spectrum alone. The index leaves out the defects' absorption, below the Tauc gap or under 0.25 eV in r²SCAN. A nearly gapless cell's index can be a fifth from the others'.", "check_against_measurements": {"summary": "Against measurements on chalcogenide films and glasses, this method's mean error, and its root-mean-square error in a change, were: density 3% low and 4% (32 cases, and 1 with no value); Young's modulus 14% low and 20% (32 cases); index 7% high and 11% (18 cases); dielectric constant κ 4% high and 24% (8 cases, and 2 with no value); Tauc gap 22% low and 29% (27 cases). Over amorphous materials of all sorts, they were 1% high and 2% for 50 bond lengths, and 1% high and 13% for 53 coordination numbers. Between like materials the Tauc gap did no better than predicting no change. There were too few cases to judge dielectric constant κ. No formation energy or thermal conductivity was compared.", "properties": {"density": {"bar": "met", "least_change_taken_as_resolved": "10%"}, "Young's modulus": {"bar": "missed, with an error in a change of 20%, against a bar of 13% and 44% for predicting no change", "least_change_taken_as_resolved": "22%"}, "refractive index": {"bar": "missed, with an error in a change of 11%, against a bar of 3.5% and 22% for predicting no change", "least_change_taken_as_resolved": "13%"}, "mean bond length": {"bar": "missed, with an error in a change of 2.7% among films, against a bar of 2% and 22% for predicting no change", "least_change_taken_as_resolved": "4%"}, "mean coordination number": {"bar": "missed, with an error in a change of 13% (15% among films), against a bar of 10% and 69% for predicting no change", "least_change_taken_as_resolved": "17%"}}, "failed": {"Tauc gap, between like materials": "an error in a change of 29%, against a bar of 9% and 24% for predicting no change"}}, "atoms_in_the_cell": {"S": 61, "Sb": 4, "Si": 23, "Te": 10}, "density_g_per_cm3": 2.477, "youngs_modulus_gpa": 8.118, "mean_coordination": 2.51, "mean_bond_length_angstrom": 2.216, "formation_energy_ev_per_atom": -0.463, "refractive_index": 2.113, "tauc_gap_ev": 1.544, "bulk_modulus_gpa": 8.567, "shear_modulus_gpa": 3.024, "electronic_dielectric_constant": 4.588, "hse06_gap_between_levels_at_gamma_ev": 0.854, "failures": [], "structure_from_the_learned_potential": {"cubic_cell_side_angstrom": 14.109, "positions_angstrom": {"S": [[0.765, 4.422, 10.064], [12.878, 7.354, 12.954], [1.605, 0.146, 0.701], [11.364, 6.101, 4.085], [7.065, 10.471, 13.521], [4.097, 4.203, 4.375], [12.526, 2.213, 5.305], [2.412, 6.839, 2.459], [1.657, 10.792, 1.485], [0.561, 4.6, 3.834], [4.843, 9.489, 1.838], [13.851, 11.845, 5.075], [4.373, 12.484, 0.001], [4.042, 1.481, 9.666], [11.074, 13.47, 3.899], [0.082, 12.821, 8.897], [2.445, 6.347, 13.194], [5.305, 5.86, 1.157], [3.993, 9.332, 12.546], [7.593, 13.931, 4.545], [1.511, 2.407, 7.342], [0.945, 1.375, 11.563], [0.914, 7.904, 10.364], [12.903, 3.893, 12.859], [3.397, 11.847, 9.608], [2.643, 3.562, 1.146], [6.897, 5.195, 6.753], [1.094, 12.026, 12.482], [8.769, 13.222, 1.311], [11.946, 1.748, 10.243], [13.263, 7.963, 2.057], [1.807, 9.878, 7.62], [13.005, 1.951, 2.113], [5.122, 10.754, 6.732], [2.643, 9.77, 4.539], [11.406, 11.044, 7.194], [8.781, 0.281, 11.512], [12.135, 6.636, 9.518], [7.303, 8.606, 5.026], [10.083, 6.498, 0.703], [9.099, 11.073, 10.557], [0.719, 6.015, 7.233], [4.521, 8.398, 9.235], [1.859, 1.643, 3.905], [6.552, 13.278, 8.925], [7.47, 2.302, 8.869], [9.661, 2.11, 2.897], [7.924, 11.894, 4.561], [2.479, 13.047, 6.425], [3.804, 4.59, 8.097], [10.616, 9.932, 13.728], [10.534, 3.26, 10.228], [4.203, 12.464, 3.64], [13.379, 8.449, 5.654], [12.294, 9.994, 10.665], [9.678, 7.751, 11.55], [12.523, 0.271, 13.268], [4.999, 1.591, 6.551], [8.404, 4.504, 5.549], [9.888, 13.836, 8.377], [11.044, 9.824, 3.906]], "Sb": [[10.687, 13.136, 10.609], [12.274, 5.735, 1.811], [12.724, 13.096, 6.871], [4.691, 6.463, 3.467]], "Si": [[3.195, 5.629, 0.917], [0.088, 6.279, 9.26], [3.352, 10.695, 2.775], [10.349, 9.793, 11.582], [12.414, 10.341, 5.477], [10.829, 7.835, 13.369], [9.176, 0.045, 3.169], [13.077, 2.028, 12.088], [12.982, 8.02, 10.929], [8.215, 0.413, 9.474], [5.061, 10.45, 14.01], [0.497, 14.0, 13.012], [11.565, 1.402, 3.56], [2.265, 12.316, 0.141], [3.581, 11.493, 5.441], [2.416, 3.618, 3.26], [1.685, 4.37, 8.149], [14.059, 2.576, 3.861], [3.811, 10.162, 8.343], [12.235, 8.03, 3.913], [3.578, 2.478, 7.845], [1.834, 11.952, 8.151], [5.769, 1.072, 8.488]], "Te": [[5.904, 9.383, 11.049], [6.373, 5.797, 11.882], [8.259, 7.84, 2.947], [7.513, 11.264, 2.13], [9.968, 3.815, 12.545], [7.673, 5.117, 3.328], [7.219, 3.27, 12.661], [8.003, 6.615, 8.355], [9.125, 8.437, 6.625], [3.748, 5.131, 11.536]]}}, "structure_relaxed_by_dft": {"cubic_cell_side_angstrom": 14.302, "positions_angstrom": {"S": [[1.002, 4.7, 10.335], [13.017, 7.34, 13.08], [1.766, 0.2, 0.714], [11.406, 6.157, 4.061], [7.059, 10.365, 13.618], [3.906, 4.229, 4.551], [12.612, 2.099, 5.517], [2.268, 6.946, 2.72], [1.666, 11.048, 1.482], [0.338, 4.596, 4.06], [4.748, 9.498, 1.744], [14.018, 11.872, 5.097], [4.5, 12.588, 0.029], [4.316, 1.576, 9.819], [11.114, 13.575, 4.071], [0.16, 12.9, 8.943], [2.37, 6.624, 13.61], [5.113, 5.776, 1.388], [4.005, 9.558, 12.562], [7.632, 14.009, 4.735], [1.66, 2.621, 7.622], [1.109, 1.604, 11.845], [0.971, 8.185, 10.653], [12.917, 3.848, 12.816], [3.456, 11.915, 9.624], [2.321, 3.714, 1.313], [7.183, 5.428, 7.074], [1.303, 12.354, 12.614], [8.788, 13.428, 1.472], [12.228, 1.585, 10.21], [13.346, 7.901, 1.982], [1.842, 9.921, 7.673], [13.032, 1.866, 2.308], [5.128, 10.767, 6.748], [2.63, 9.853, 4.522], [11.739, 10.868, 7.296], [8.897, 0.335, 11.467], [12.498, 6.84, 9.612], [7.08, 8.724, 4.998], [10.207, 6.344, 0.567], [9.202, 11.177, 10.949], [1.013, 6.269, 7.495], [4.626, 8.484, 9.331], [1.725, 1.673, 4.061], [6.638, 13.444, 8.882], [7.748, 2.197, 8.734], [9.701, 2.074, 3.185], [7.969, 11.978, 4.658], [2.506, 13.092, 6.425], [4.034, 4.722, 8.351], [10.735, 9.844, 14.02], [11.254, 3.374, 9.864], [4.301, 12.482, 3.653], [13.643, 8.401, 5.537], [12.444, 10.15, 10.967], [9.845, 7.828, 11.672], [12.868, 0.238, 13.326], [5.038, 1.68, 6.652], [8.527, 4.614, 5.744], [10.029, 13.715, 8.438], [11.268, 9.87, 3.899]], "Sb": [[10.743, 13.197, 10.747], [12.357, 5.673, 1.851], [12.901, 13.026, 6.954], [4.539, 6.481, 3.69]], "Si": [[2.993, 5.746, 1.141], [0.287, 6.531, 9.487], [3.363, 10.776, 2.758], [10.511, 9.858, 11.88], [12.658, 10.289, 5.478], [10.964, 7.772, 13.525], [9.225, 14.293, 3.356], [13.315, 1.922, 12.072], [13.203, 8.182, 11.129], [8.372, 0.287, 9.417], [5.073, 10.52, 14.181], [0.695, 0.003, 13.195], [11.607, 1.323, 3.784], [2.378, 12.54, 0.156], [3.607, 11.537, 5.448], [2.201, 3.678, 3.449], [1.917, 4.587, 8.414], [14.088, 2.544, 4.04], [3.852, 10.197, 8.396], [12.379, 8.043, 3.868], [3.744, 2.623, 8.052], [1.886, 12.007, 8.172], [5.917, 1.089, 8.508]], "Te": [[6.016, 9.512, 11.226], [6.428, 6.66, 12.584], [8.257, 7.791, 3.087], [7.635, 11.416, 2.289], [10.564, 4.095, 12.058], [7.602, 5.155, 3.574], [7.292, 4.752, 10.939], [8.417, 6.922, 8.468], [8.725, 9.122, 6.689], [3.908, 5.575, 12.087]]}}, "run_times": ["melt and quench on a learned NEP in LAMMPS, and an anneal on PET-MAD-S 1.6, 6 runs (98 to 102 atoms): 1,040 to 1,114 s each on 4 vCPUs (AMD EPYC).", "r²SCAN+rVV10 relaxation in VASP, 6 runs (98 to 102 atoms): 471 to 2,121 s each on 16 vCPUs (AMD EPYC, Intel Xeon).", "r²SCAN response to a field in VASP, with no result: 127 s on 16 vCPUs (AMD EPYC).", "r²SCAN+rVV10 elastic constants in VASP, 5 runs (98 to 102 atoms): 1,066 to 2,090 s each on 16 vCPUs (AMD EPYC, Intel Xeon).", "HSE06 levels in VASP, 4 runs (98 to 102 atoms): 151 to 1,943 s each on 16 vCPUs (AMD EPYC, Intel Xeon).", "r²SCAN optical spectrum in VASP, 4 runs (98 to 102 atoms): 403 to 732 s each on 16 vCPUs (AMD EPYC, Intel Xeon).", "r²SCAN response to a field in VASP, 3 runs (98 to 102 atoms): 1,839 to 3,712 s each on 16 vCPUs (AMD EPYC, Intel Xeon).", "r²SCAN+rVV10 force constants in VASP, with no result, 2 runs: 332 to 347 s each on 16 vCPUs (AMD EPYC, Intel Xeon).", "r²SCAN+rVV10 elastic constants in VASP, with no result: 355 s on 16 vCPUs (AMD EPYC).", "r²SCAN+rVV10 force constants in VASP (98 atoms): 1,043 s on 16 vCPUs (AMD EPYC)."]}